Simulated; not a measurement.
{"formula": "Ba2ZnF6", "space_group": "Cmce", "property": "refractive index and optical absorption", "method": {"name": "r²SCAN by independent particles, moved to HSE06's gap, without excitons, local fields, phonons or spin–orbit coupling", "program": "dft", "known_error": "In our tests on 54 crystals with direct gaps over 1.2 eV, it missed the refractive index measured below the gap by 3% on average, while Abbe numbers were about a quarter too high, and absorption near the edge was often only half the measured."}, "notes": ["The onsets rest on HSE06's gap, which is too narrow in such halides, and leave out excitons, which lower a real edge and so take back part of that error. In our tests on five, that gap lay from 1.5 eV under the measured edge of absorption to 0.3 above it.", "The remaining notes are on the crystal's structure and ground state.", "The gap of a halide in r²SCAN is typically 25 to 35% too narrow, by our tests."], "structure": {"cell": {"a": 16.207, "b": 5.787, "c": 5.787}, "sites": [["Ba", "8d", 0.3491, 0, 0], ["Zn", "4a", 0, 0, 0], ["F", "8d", 0.1192, 0, 0], ["F", "8e", 0.25, 0.2483, 0.25], ["F", "8f", 0, 0.1968, 0.6968]], "relaxed_in": "r²SCAN", "starting_structure": "a guess, made by putting other elements into another crystal's structure, and relaxing or resizing it with learned potentials"}, "values": {"refractive_index_at_long_wavelengths": 1.56, "electronic_permittivity": 2.42, "refractive_index_at_589_nm": 1.57, "refractive_index_at_589_nm_by_polarisation": {"along a": 1.57, "along b": 1.56, "along c": 1.56}, "birefringence_at_long_wavelengths": 0.001, "birefringence_at_589_nm": 0.001, "abbe_number": 93, "onset_of_direct_absorption_at_1_per_μm_eV": 8.37, "onset_above_band_gap_eV": 0.95, "onset_of_direct_absorption_at_10_per_μm_eV": 8.8, "direct_absorption_at_589_nm_per_μm": 0, "efficiency_of_an_ideal_solar_cell_0.5_μm_thick_by_direct_absorption_percent": 0.0}, "ground_state": {"method": "r²SCAN", "program": "dft", "energy_above_hull_meV_per_atom": 0, "magnetic_order": "none"}, "notes_on_the_results": {"notes": ["Every transition is moved up by 1.64 eV, which makes the least direct gap 7.42 eV, as in HSE06. That is also its band gap.", "The transition across r²SCAN's least direct gap, at Γ, is forbidden or nearly so: its Kane energy 2|p|²/m is under 0.01 eV. The first transition at that point whose mean Kane energy is 1 eV or more lies 0.92 eV higher.", "Direct absorption that is under 1 per μm, but can still matter in a thick piece, begins at the least direct gap of 7.42 eV.", "Some polarisation reaches 1 per μm at 8.35 eV, and at 8.54 eV all of them do, a spread of 0.19 eV. By axis, it is first reached at 8.54 eV along a, 8.35 eV along b and 8.35 eV along c.", "Up to 14 eV, the mean ε₂, smoothed, has peaks of 3.0 at 11.8 eV and 2.7 at 13.6 eV."]}, "run_times": {"this_property": ["HSE06 single point with band energies (18 atoms, 24 k-points, bands at 2 k-points): 19 s on 16 vCPUs (AMD EPYC).", "r²SCAN single point with independent-particle optics, 2 runs (18 atoms, 75 k-points): 24 s (1 k-point for the optics, 59 empty bands) and 7.9 min (81 empty bands) on 4 vCPUs (AMD EPYC).", "Together these used 38 vCPU-minutes."]}}